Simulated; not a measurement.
{"formula": "Cs4SrU3O12", "space_group": "Im-3m", "property": "relaxed structure and formation energy", "method": {"name": "r²SCAN", "program": "dft", "known_error": "On compounds of Pa to Cm in our tests, with or without rVV10, it missed over 50 measured formation enthalpies by 0.07 to 0.08 eV per atom and 147 volumes by 2.2% on average. Its competing phases and elements may have used any of our builds. Put on one zero, their energies agreed within 0.13 meV per atom in nine of ten, but about one magnetic run in fifty ended in another state."}, "notes": ["A learned potential took the relaxation's first steps, and DFT finished it. No distortion of lower symmetry was looked for, except any that an order of spins or orbitals brings, so the crystal may be unstable against one.", "The values with spin–orbit coupling rest on a further run, with no atom moved. All the others leave it out. With Pa to Cm we haven't tested the coupling's effect on the formation energy against measurement, and it can differ much between functionals and between programs.", "The hull is built from a list of measured and predicted phases of these elements, in the same method. Most of those were relaxed by a learned potential and then loosely by DFT, which in a few left the potential's cell as it was.", "In our tests the cohesive energies of Th to Cm missed by up to 1 eV per atom.", "A label such as O1 counts that element's sites, in the structure's order.", "The formation energy is relative to bcc Cs, fcc Sr (ferromagnetic in r²SCAN, unlike the real metal; the moments lower that metal by about 8 meV per Sr atom), α-U and O₂ molecules.", "Our list of phases has no other structure of this formula, so none was compared.", "Uranium has no stable isotope, so this crystal is radioactive.", "Where empty 5f levels set the gap, that in r²SCAN can be far narrower than a hybrid functional's, and we haven't tested it against measurement.", "With spin–orbit coupling a gap in r²SCAN is usually too narrow, so it needn't be nearer the real one than the gap without."], "caution": "Some of these results are doubtful; see the notes after them.", "structure": {"cell": {"a": 8.902}, "sites": [["Cs", "8c", 0.25, 0.25, 0.25], ["Sr", "2a", 0, 0, 0], ["U", "6b", 0, 0.5, 0.5], ["O", "12d", 0.25, 0, 0.5], ["O", "12e", 0.2835, 0, 0]], "relaxed_in": "r²SCAN", "before_relaxation": {"source": "a calculated one from the Alexandria database", "space_group": "Im-3m", "cell": {"a": 8.971}, "sites": [["Cs", "8c", 0.25, 0.25, 0.25], ["Sr", "2a", 0, 0, 0], ["U", "6b", 0, 0.5, 0.5], ["O", "12d", 0.25, 0, 0.5], ["O", "12e", 0.283, 0, 0]]}}, "values": {"formation_energy_eV_per_atom": -3.0, "energy_above_hull_meV_per_atom": 23, "cohesive_energy_eV_per_atom": 5.75, "band_gap_eV": 2.11, "density_g_per_cm3": 7.18, "volume_Å3_per_atom": 17.63, "magnetic_order": "none", "formation_energy_with_spin_orbit_eV_per_atom": -3.031, "band_gap_with_spin_orbit_eV": 1.55, "dimensions_of_bonding": 3, "is_polar": false, "nearest_neighbours_Å": {"U–O": 1.93, "Sr–O": 2.52, "Cs–O": 3.15}, "neighbours": {"Cs": "12 O (6 at 3.15 and 6 at 3.16 Å) [CsO₁₂ cuboctahedron]", "Sr": "6 O at 2.52 Å [SrO₆ octahedron]", "U": "6 O (2 at 1.93 and 4 at 2.23 Å, the nearest two 180° apart) [UO₆ octahedron, uneven bonds]", "O1": "2 U at 2.23 Å (180° apart) and 4 Cs at 3.15 Å", "O2": "1 U at 1.93 Å, 1 Sr at 2.52 Å and 4 Cs at 3.16 Å"}, "shortest_distances_of_other_pairs_Å": {"Cs–Sr": 3.85, "Cs–U": 3.85}, "lowest_mixture_of_other_formulas": [{"formula": "Cs2UO4", "space_group": "I4/mmm", "share_of_atoms": 0.7, "formation_energy_eV_per_atom": -2.839, "structure_is_from": "the Materials Project"}, {"formula": "SrUO4", "space_group": "R-3m", "share_of_atoms": 0.3, "formation_energy_eV_per_atom": -3.451, "structure_is_from": "the Materials Project"}], "energy_above_that_mixture_meV_per_atom": 23}, "notes_on_the_results": {"notes": ["Through its 6 O, Sr shares corners with 6 U. Through its 6 O, U shares corners with 2 Sr and 4 U (U–O–U 180°). That count leaves out Cs.", "No moments survive from a start with parallel spins.", "Whether the band gap is direct is left open, since the calculated cell is nearly 4 copies of a smaller one, whose bands it folds together."]}, "run_times": {"relaxation_and_ground_state": ["The learned potential PET-OMat, first guess at the structure, which DFT may not use (20 atoms): 13 s on 4 vCPUs (AMD EPYC).", "r²SCAN single point, 3 runs (20 atoms): from 5 s (3×3×3 k-mesh) to 16 s (3×3×3 k-mesh, spin-polarised) on 4 vCPUs, summing to 36 s.", "r²SCAN relaxation (20 atoms, 3×3×3 k-mesh, 6 steps): 21 s on 4 vCPUs (AMD EPYC).", "r²SCAN single point with band energies, 2 runs (20 atoms, 3×3×3 k-mesh): 6 s (bands at 4 k-points) and 13 s (bands at 20 k-points) on 4 vCPUs (AMD EPYC).", "r²SCAN+SOC single point with band energies, 2 runs (20 atoms, 3×3×3 k-mesh): 11 s (with a search for the band edges over many further k-points) and 13 s (bands at 9 k-points) on 16 vCPUs (Intel Xeon).", "Together these used 12 vCPU-minutes."]}}